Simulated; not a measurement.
{"formula": "K2ZnSbH", "space_group": "P2_1/m", "property": "spin–orbit splittings at the band edges", "method": {"name": "r²SCAN with spin–orbit coupling", "program": "dft", "known_error": "In our tests on 11 semiconductors with no atom heavier than tellurium, r²SCAN's split-off energies were typically 5% under the measured ones (in Carrier and Wei, arXiv:cond-mat/0403409), while its gaps are usually too narrow, and its spin splittings have had only one test against measurement (Sakano et al., arXiv:1205.3005)."}, "notes": ["The bands, and so the gap, were made self-consistent with spin–orbit coupling, with no atom moved.", "The crystal has an inversion, which with time reversal keeps every level twofold, so no band's spins are split.", "Coordinates of k are in the reciprocal axes of the conventional cell.", "The remaining notes are on the crystal's structure and ground state.", "The gap in r²SCAN+rVV10 is typically 20 to 30% too narrow, by our tests."], "structure": {"cell": {"a": 7.016, "b": 4.444, "c": 9.573, "beta": 108.65}, "sites": [["K", "2e", 0.1956, 0.25, 0.4032], ["K", "2e", 0.2169, 0.25, 0.959], ["Zn", "2e", 0.5533, 0.25, 0.7632], ["Sb", "2e", 0.6498, 0.25, 0.2867], ["H", "2e", 0.8043, 0.25, 0.8323]], "relaxed_in": "r²SCAN+rVV10", "starting_structure": "a calculated one from the Alexandria database"}, "values": {"r²SCAN_gap_without_the_coupling_eV": 2.04, "r²SCAN_gap_with_the_coupling_eV": 1.99, "valence_top_at": "Γ", "conduction_bottom_at": "near k = (0.08, 0.5, −0.5)", "valence_spin_splitting_meV": 0, "valence_spin_splitting_coefficient_α_eV_Å": 0, "conduction_spin_splitting_meV": 0, "conduction_spin_splitting_coefficient_α_eV_Å": 0}, "ground_state": {"method": "r²SCAN+rVV10", "program": "dft", "energy_above_hull_meV_per_atom": 21, "magnetic_order": "none"}, "notes_on_the_results": {"notes": ["Without the coupling, neither edge is a threefold level that lies clear of the other bands, so no split-off energy is given."]}, "run_times": {"this_property": ["r²SCAN single point, 2 runs (10 atoms): 5 s (36 k-points) and 11 s (140 k-points) on 4 vCPUs (AMD EPYC).", "r²SCAN single point with band energies, 2 runs (10 atoms, 36 k-points): 5 s (bands at 85 k-points) and 11 s (bands at 77 k-points) on 16 vCPUs.", "r²SCAN single point with band energies, 3 runs (10 atoms, 36 k-points): from 9 s (bands at 30 k-points) to 13 s (bands at 17 k-points) on 4 vCPUs (AMD EPYC), summing to 33 s.", "r²SCAN+SOC single point with band energies (10 atoms, 36 k-points, with a search for the band edges over many further k-points): 5 s on 16 vCPUs (AMD EPYC).", "Together these used 8.9 vCPU-minutes."]}}